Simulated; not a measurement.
{"formula": "Ag5O2(PO4)2", "space_group": "P-1", "property": "relaxed structure and formation energy", "method": {"name": "r²SCAN", "program": "dft", "known_error": "On oxides and halides in our tests, it missed measured formation enthalpies by 0.07 eV per atom and volumes by 1% on average. Its competing phases and elements may have used any of our builds. Put on one zero, their energies agreed within 0.13 meV per atom in nine of ten, but about one magnetic run in fifty ended in another state."}, "notes": ["The hull is built from a list of measured and predicted phases of these elements, in the same method. Most of those were relaxed by a learned potential and then loosely by DFT, which in a few left the potential's cell as it was.", "In our tests the cohesive energies of 22 transition metals missed by 0.4 eV per atom on average, and a compound carries its elements' errors in proportion.", "A label such as Ag1 counts that element's sites, in the structure's order.", "The formation energy is relative to fcc Ag, black P (measured enthalpies usually start from red P or else from white P, which lies higher) and O₂ molecules.", "Our list of phases has no other structure of this formula, so none was compared.", "Its gap is called direct or indirect in the zone of the magnetic cell, which is twice as large as the crystal's primitive cell and folds its bands.", "r²SCAN can choose the wrong magnetic order, or give one to a crystal that really has none."], "caution": "Some of these results are doubtful; see the notes after them.", "values": {"formation_energy_eV_per_atom": -1.092, "energy_above_hull_meV_per_atom": 42, "cohesive_energy_eV_per_atom": 4.01, "band_gap_eV": 0.09, "gap_is_direct": false, "least_direct_gap_eV": 0.37, "density_g_per_cm3": 5.51, "volume_Å3_per_atom": 13.5, "magnetic_order": "antiferromagnetic", "kind_of_order_is_decided_in_this_method": true, "net_moment_μB_per_formula_unit": 0.0, "dimensions_of_bonding": 3, "is_polar": false, "nearest_neighbours_Å": {"P–O": 1.52, "Ag–O": 2.03}, "neighbours": {"Ag1": "4 O (2 at 2.22 and 2 at 2.82 Å, the nearest two 180° apart) and 2 Ag at 2.92 Å [4 more O at 3.07 to 3.11 Å]", "Ag2": "6 O (4 at 2.03 to 2.21 and 2 at 2.82 to 2.91 Å) [2 more O at 3.42 Å]", "Ag3": "5 O (4 at 2.03 to 2.12 and 1 at 2.81 Å) and 1 Ag at 2.92 Å [2 more O at 3.28 to 3.30 Å]", "P": "4 O at 1.52 to 1.58 Å", "O1": "4 Ag (3 at 2.03 and 1 at 2.82 Å)", "O2": "1 P at 1.55 Å and 2 Ag at 2.18 and 2.21 Å", "O3 and O5": "1 P at 1.52 to 1.54 Å and 2 Ag (1 at 2.10 to 2.12 and 1 at 2.82 to 2.91 Å)", "O4": "1 P at 1.58 Å and 3 Ag (1 at 2.12, 1 at 2.22 and 1 at 2.81 Å)"}, "shortest_distances_of_other_pairs_Å": {"Ag–P": 3.11}, "lowest_mixture_of_other_formulas": [{"formula": "Ag3PO4", "space_group": "C2/c", "share_of_atoms": 0.471, "formation_energy_eV_per_atom": -1.234, "structure_is_by_analogy": true}, {"formula": "Ag2PO4", "space_group": "Fddd", "share_of_atoms": 0.412, "formation_energy_eV_per_atom": -1.335, "structure_is_by_analogy": true}, {"formula": "O2", "space_group": "C2/m", "share_of_atoms": 0.118, "formation_energy_eV_per_atom": -0.028, "structure_is_from": "the Materials Project"}], "energy_above_that_mixture_meV_per_atom": 42}, "structure": {"cell": {"a": 5.294, "b": 5.854, "c": 7.965, "alpha": 98.49, "beta": 92.67, "gamma": 109.11}, "sites": [["Ag", "1a", 0, 0, 0], ["Ag", "2i", 0.0999, 0.2851, 0.6131], ["Ag", "2i", 0.3076, 0.6727, 0.0314], ["P", "2i", 0.4573, 0.1573, 0.2974], ["O", "2i", 0.0353, 0.4168, 0.8522], ["O", "2i", 0.1936, 0.0769, 0.3848], ["O", "2i", 0.323, 0.6469, 0.5797], ["O", "2i", 0.3858, 0.2602, 0.1359], ["O", "2i", 0.4525, 0.0636, 0.7651]], "relaxed_in": "r²SCAN", "before_relaxation": {"source": "a calculated one from the Open Quantum Materials Database", "space_group": "P-1", "cell": {"a": 5.321, "b": 5.589, "c": 7.873, "alpha": 95.72, "beta": 93.74, "gamma": 107.4}, "sites": [["Ag", "1a", 0, 0, 0], ["Ag", "2i", 0.1071, 0.2929, 0.6115], ["Ag", "2i", 0.3083, 0.6686, 0.0356], ["P", "2i", 0.4505, 0.1482, 0.3007], ["O", "2i", 0.0367, 0.4281, 0.8489], ["O", "2i", 0.1825, 0.0747, 0.3832], ["O", "2i", 0.3398, 0.6588, 0.5722], ["O", "2i", 0.3861, 0.2611, 0.1319], ["O", "2i", 0.4578, 0.0846, 0.7532]]}}, "notes_on_the_results": {"notes": ["DFT reaches this structure both by itself and after a learned potential has taken the relaxation's first steps. No distortion of lower symmetry was looked for, except any that an order of spins or orbitals brings, so the crystal may be unstable against one.", "Through its 4 O, Ag1 shares edges with 2 Ag, and corners with 6 Ag (Ag–O–Ag 72 to 111°) and 2 P. Through its 6 O, Ag2 shares edges with 2 Ag, and corners with 4 Ag (Ag–O–Ag 98 to 129°) and 5 P. Through its 5 O, Ag3 shares edges with 3 Ag, and corners with 5 Ag (Ag–O–Ag 72 to 129°) and 3 P. Through its 4 O, P shares corners with 9 Ag.", "The Ag₃PO₄ in the mixture lies 12 meV per atom below a measured form, which is in space group P-43n (COD 1007043).", "In r²SCAN, a gap as narrow as this crystal's is often half the real one, or less."]}, "run_times": {"relaxation_and_ground_state": ["The learned potential PET-MAD, first guess at the structure, which DFT may not use (17 atoms): 17 s on 4 vCPUs (Intel Xeon).", "r²SCAN single point, 19 runs: from 12 s (17 atoms, 48 k-points, spin-polarised) to 1.7 min (17 atoms, 420 k-points) on 16 vCPUs (AMD EPYC), summing to 10 min.", "r²SCAN relaxation, 3 runs (17 atoms): from 30 s (75 k-points, spin-polarised, 6 steps) to 59 s (168 k-points, spin-polarised, 8 steps) on 16 vCPUs (AMD EPYC), summing to 2.2 min.", "r²SCAN single point with band energies, 2 runs (34 atoms, 210 k-points, spin-polarised): 99 s (bands at 66 k-points) and 2.5 min (bands at 186 k-points) on 16 vCPUs (AMD EPYC).", "Together these used 4.4 vCPU-hours."]}}